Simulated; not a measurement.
{"formula": "KCuInCl6", "space_group": "C2", "property": "magnetic ordering temperature, exchange couplings and magnons", "method": {"name": "r²SCAN+U+rVV10 (U = 3 eV on Cu) fit to collinear orders' energies, with a classical Monte Carlo", "program": "The DFT code and UppASD 6.0.2", "known_error": "Our tests had too few crystals with such spins to give its error."}, "notes": ["These values belong to the calculated collinear order, which may well not be the real one, and another order would have others.", "The couplings are from the energies of collinear orders, with the relaxed crystal held. 16 runs were made, in cells of up to 36 atoms. The k-meshes have 12 to 24 points.", "The Curie–Weiss temperature is much rougher than an ordering temperature, and can have the wrong sign where couplings compete.", "With the same couplings, quantum spins S would have mean-field and Curie–Weiss temperatures (S + 1)/S times as large as these classical ones.", "With a U the couplings and magnons may still be too strong. Classical spins order too low, which can hide that in the temperature.", "The remaining notes are on the crystal's structure and ground state.", "In our tests on five chlorides and bromides, the gap in r²SCAN with a U was up to 1.5 eV too narrow.", "r²SCAN+U+rVV10 can choose the wrong magnetic order, or give one to a crystal that really has none."], "caution": "Some of these results are doubtful; see the notes after them.", "values": {"curie_temperature_K": null}, "structure": {"cell": {"a": 6.712, "b": 10.67, "c": 6.751, "beta": 94.61}, "sites": [["K", "2a", 0, 0, 0], ["Cu", "2b", 0, 0.685, 0.5], ["In", "2b", 0, 0.3411, 0.5], ["Cl", "4c", 0.1248, 0.5291, 0.7112], ["Cl", "4c", 0.1824, 0.2022, 0.7397], ["Cl", "4c", 0.1806, 0.8344, 0.6873]], "relaxed_in": "r²SCAN+U+rVV10 (U = 3 eV on Cu)", "starting_structure": "a calculated one from the Alexandria database"}, "ground_state": {"method": "r²SCAN+U+rVV10", "program": "dft", "energy_above_hull_meV_per_atom": 23, "magnetic_order": "ferromagnetic", "kind_of_order_is_decided_in_this_method": false}, "notes_on_the_results": {"notes": ["The fit is too poor for any of the figures below to be given as a value. Such a misfit comes from couplings of more than two spins, from orbitals that are filled differently in different orders, or from longer couplings than could be fitted.", "They are fitted to E = −Σ J e·e over pairs of unit vectors, so a positive J favours parallel spins. There are 5 couplings, out to 9.1 Å, which take in those of longer bonds. Of the couplings, 4 are too small to tell from none, and taken as none. The fit misses the energies by 0.06 meV per spin, where those energies span 0.12 meV per spin. The spins are Cu 1.0 μB, by the orders' net moments.", "The chief couplings in meV, each with the first atom's number of such neighbours: Cu–Cu −0.02 (2 at 6.75 Å).", "All of one atom's couplings add up to: Cu −0.04 meV.", "Cooled in UppASD, the model ends in a spiral or canted state, 0.04 meV per spin below this order. In that state the Cu–Cu pairs at 6.75 Å that are parallel in this order have a mean cosine of −1.00. The gain is under twice what the fit misses its own energies by, so it doesn't show which state is really lower.", "In a classical Monte Carlo (UppASD) it is disordered even at a twenty-fifth of the 0.14 K of mean field, so no ordering temperature or magnons are given. Its couplings of over a twentieth of the strongest join the spins only into chains. The Curie–Weiss temperature is −0.14 K for these classical spins.", "The remaining notes are on the crystal's structure and ground state.", "The magnetic order is undecided, since the lowest states are too close to rank with confidence."]}, "run_times": {"this_property": ["r²SCAN+U+rVV10 single point, 16 runs (spin-polarised): from 9 s (18 atoms, 24 k-points) to 99 s (36 atoms, 15 k-points) on 16 vCPUs (Intel Xeon), summing to 6.8 min.", "UppASD, classical Heisenberg Monte Carlo temperature scan with the model's ground state (1 spin and 1 coupling per cell, supercells of some thousands of spins): 12 s on 16 vCPUs (AMD EPYC).", "Together these used 1.9 vCPU-hours."]}}